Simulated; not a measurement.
{"formula": "CuN3", "space_group": "I4_1/amd", "property": "the band gap in the modified Becke–Johnson potential, a semilocal stand-in for a hybrid", "method": {"name": "the mBJ potential, starting from the crystal as relaxed in r²SCAN", "program": "VASP 6.6.1", "run_in": "mBJ", "in_general": "Tran and Blaha's potential (2009) is made for gaps. It is self-consistent on the ground state's structure and magnetic order, without spin–orbit coupling. In our tests against measured gaps, it erred by 0.2 eV without bias for 29 common s–p semiconductors, where r²SCAN was 0.55 too low. mBJ averaged 0.7 too low for wide-gap insulators, 0.4 for empty d shells and 1.3 for copper(I). Open d shells can be far off. VASP gives the potential and its levels, and our own scripts find the band edges.", "caveats": ["The authors of mBJ fitted its two parameters to the measured band gaps of 23 solids, and this crystal may have been among them."]}, "values": {"band_gap_in_mBJ_in_eV": 1.53, "excess_of_the_least_direct_gap_over_the_band_gap_in_mBJ_in_eV": 0}, "structure": {"origin_choice": 2, "cell": {"a": 8.355, "c": 5.779}, "sites": [["Cu", "8c", 0, 0, 0], ["N", "8d", 0, 0, 0.5], ["N", "16h", 0, 0.0562, 0.6864]], "relaxed_in": "r²SCAN", "starting_structure": "a measured one from the Crystallography Open Database"}, "notes_on_the_results": {"notes": ["Band gap in mBJ, by VASP, on the structure that r²SCAN gave: 1.53 eV, direct, at Γ.", "The potential's strength c, which follows from the cell's mean of |∇ρ|/ρ, is 1.40. Becke and Johnson's own potential has c = 1.", "Band gap in r²SCAN itself, by our DFT code in the ground state: 1.38 eV, direct, at Γ."]}, "run_times": {"this_calculation": ["VASP, mBJ ground state and band-edge search (16 atoms, 45 k-points): 3.9 min on 16 vCPUs (Intel Xeon)."]}}